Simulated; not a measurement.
{"formula": "RbH2I3O9", "space_group": "P1", "property": "point defect", "of": {"defect": "Ba on Rb's site", "site": ["Rb", "1a", 0.2767, 0.63, 0.3044]}, "method": {"name": "r²SCAN supercell at one k-point, searched from several starting structures in PBEsol, corrected for its size, and set against HSE06's band edges", "program": "VASP 6.6.1, with our DFT code for the band edges and the permittivity, and pydefect 0.10.1 for the correction"}, "notes": ["Charges from +1 to −1 were calculated, in a supercell of 60 atoms whose images lie 10.0 Å apart. There, at one mean-value k-point, away from Γ, VASP relaxed eleven defect structures with PBEsol, and then, with r²SCAN, the best at each charge that the defect held. A relaxation stops, often at its first step in the second functional, once it is predicted to gain under 4 meV more in the first or 8 meV in the second, and that gain is counted. One that runs out of steps may have up to 50 meV left. The size correction (after Kumagai and Oba) uses a static permittivity of 6.9 to 14.0 by axis. Of two sites it is on the one that is lowest at a charge of +1, by 0.12 eV in PBEsol. Its other charges were started only there, and on another site its levels may differ.", "The band edges are HSE06's, by our DFT code, 4.8 eV apart. Aligned by the mean electrostatic potential, HSE06's valence-band top lies 0.56 eV below r²SCAN's, and its conduction-band bottom 0.33 eV above r²SCAN's, whose gap is 3.95 eV with the supercell's settings. These values leave out spin–orbit coupling, which narrows the ground state's gap by 0.10 eV. Unless it is said below, a deep level stays put while those edges move, so its depth changes by that edge's shift.", "Only the nearest neighbours are listed, so longer bonds may be left out.", "The remaining notes are on the crystal's structure and ground state.", "The gap in r²SCAN is typically 20 to 30% too narrow, by our tests."], "caution": "Some of these results are doubtful; see the notes after them.", "values": {"stable_charges": null, "transition_levels": null, "formation_energy_with_fermi_level_at_valence_band_top_eV": null, "formation_energy_with_fermi_level_in_mid_gap_eV": null}, "structure": {"cell": {"a": 7.482, "b": 7.591, "c": 8.245, "alpha": 77.96, "beta": 85.04, "gamma": 82.76}, "sites": [["Rb", "1a", 0, 0, 0], ["Rb", "1a", 0.2767, 0.63, 0.3044], ["H", "1a", 0.1271, 0.8703, 0.6398], ["H", "1a", 0.1652, 0.3113, 0.6815], ["H", "1a", 0.5654, 0.2275, 0.4782], ["H", "1a", 0.7156, 0.4057, 0.8189], ["I", "1a", 0.2992, 0.5148, 0.8151], ["I", "1a", 0.4918, 0.1343, 0.2321], ["I", "1a", 0.5409, 0.9434, 0.8007], ["I", "1a", 0.7482, 0.6876, 0.4878], ["I", "1a", 0.7844, 0.5016, 0.0652], ["I", "1a", 0.9771, 0.1483, 0.4664], ["O", "1a", 0.0022, 0.5773, 0.0563], ["O", "1a", 0.0472, 0.355, 0.5002], ["O", "1a", 0.1034, 0.0015, 0.6488], ["O", "1a", 0.1792, 0.6534, 0.6457], ["O", "1a", 0.2297, 0.287, 0.7861], ["O", "1a", 0.2734, 0.0584, 0.2426], ["O", "1a", 0.3763, 0.7886, 0.9009], ["O", "1a", 0.4482, 0.2426, 0.4249], ["O", "1a", 0.4534, 0.3532, 0.0944], ["O", "1a", 0.5212, 0.4798, 0.7162], ["O", "1a", 0.5509, 0.851, 0.4999], ["O", "1a", 0.5955, 0.0179, 0.985], ["O", "1a", 0.6788, 0.6124, 0.308], ["O", "1a", 0.7409, 0.7832, 0.7954], ["O", "1a", 0.7581, 0.1626, 0.5759], ["O", "1a", 0.8251, 0.2812, 0.2043], ["O", "1a", 0.8308, 0.3875, 0.8754], ["O", "1a", 0.9103, 0.8381, 0.3819]], "relaxed_in": "r²SCAN", "starting_structure": "a measured one from the Crystallography Open Database"}, "ground_state": {"method": "r²SCAN", "program": "our DFT code", "energy_above_hull_meV_per_atom": 0, "magnetic_order": "none"}, "notes_on_the_results": {"notes": ["The defect's levels aren't settled, since at a charge of −1 the whole cell rearranged. Started from the same rearrangement, the perfect supercell gains nothing that matters in PBEsol, so the rearrangement is the defect's own, and reaches too far for this cell.", "The study goes on without counting those runs of the defect, so none of the numbers below is settled. That leaves no calculated state at a charge of −1, though one there may be stable. It may lie far lower, so any formation energy below may be far too high, and any charge beyond those that were calculated is a guess. As the Fermi level rises through the gap, the defect's charge goes from +1 to 0. (+1/0) lies 3.73 eV above the valence-band top and 1.11 eV below the conduction-band bottom. A missing state could only deepen the donor level.", "At a charge of +1, it has 10 O at 2.76 to 3.57 Å, where Rb had 10 O at 2.88 to 3.49 Å. At a charge of 0, with one unpaired electron and 78% of the atoms' spin on one I and two O, it has 9 O at 2.79 to 3.10 Å, where Rb had 10 O at 2.88 to 3.49 Å (of which 1 O is now 3.73 Å away).", "Formation energy, not settled: 1.25 eV with the Fermi level in mid-gap (−1.18 eV at the valence-band top and 2.56 eV at the conduction-band bottom), with chemical potentials, counted from the elements at 0 K, of −8.50 eV for Ba and −4.15 eV for Rb, in equilibrium with solid H₂O from the Materials Project, solid RbIO₃ from the Materials Project and solid Ba(IO₃)₂ from the Materials Project. By these energies the crystal can't form from H₂, I₂ and O₂ at 1000 K and 1 bar (−0.71 eV for H, −1.06 eV for I and −1.10 eV for O), so the growth that needs the least of those gases is taken, whether or not it is the best. Where the energy is below zero, the defect would form until it had moved the Fermi level.", "At a charge of 0 the defect can capture a hole from the valence-band top, which frees 3.73 eV. Its luminescence isn't settled, since its levels aren't, so these numbers are only for information. The atoms then move, by 6.9 amu^½ Å in mass-weighted distance, and give 2.23 eV to phonons, so the emission peaks at 1.50 eV. Of that relaxation, 0.37 eV is the correction for the cell's size, mostly for the ions' polarisation beyond it. The motion and its forces are only those within the cell. By the forces that set off that motion, the phonons' mean energy is 43 meV, and so the Huang–Rhys factor is 51. That makes the band 0.73 eV wide at half its height in the cold, and 0.88 eV at 300 K. The two states' parabolas cross 0.25 eV up, which is the classical barrier to capture without light. Any error in HSE06's gap passes into these energies.", "At a charge of −1 at least one starting structure didn't settle, or rearranged the whole cell, and is left out.", "These further numbers aren't settled. A state at a charge of −1 isn't counted, since the whole cell rearranged. If it is counted, then by r²SCAN's own states, at +1, 0 and −1, (+1/−1) lies 1.86 eV below the conduction-band bottom."], "on_the_method": {"known_error": "Twenty donors' levels were 0.15 eV from measured ones on average, but the seven deeper than 0.1 eV were 0.4 off and the worst 1.4; formation energies were 0.5 eV off for Schottky and Frenkel pairs, nearly all in halides, and a like calculation of neutral oxygen vacancies was 0.8 eV off."}}, "run_times": {"this_property": ["Our DFT code, r²SCAN single point (30 atoms, 3×3×3 k-mesh): 15 s on 16 vCPUs (AMD EPYC).", "Our DFT code, HSE06 single point with band energies (30 atoms, 18 k-points, bands at 4 k-points): 5.5 min on 16 vCPUs (AMD EPYC).", "Our DFT code, r²SCAN single point with band energies (30 atoms, 48 k-points, bands at 4 k-points): 19 s on 16 vCPUs (AMD EPYC).", "Our DFT code, r²SCAN DFPT Γ-point phonons, permittivity and Born charges with their ground state (30 atoms, 3×3×3 k-mesh, further k-points of its own for the field's response): 2.9 min on 16 vCPUs (AMD EPYC).", "pydefect, finite-size charge corrections, 13 runs: 2 to 3 s each on 4 vCPUs, summing to 35 s.", "Its runs, timed or not, include those on the perfect crystal, and any on an element, but not those behind its hull of competing phases."]}}